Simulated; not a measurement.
{"formula": "Fe2HfSb", "space_group": "Fm-3m", "property": "Bader charges", "method": {"name": "r²SCAN, with Bader's analysis of the density", "program": "our DFT code", "known_error": "In our tests on over 100 crystals, our DFT code's and VASP's mean charges of an element differed by 0.01 e in the median, and by about 0.3 e at most, in perchlorates, where our DFT code's match a calculation with all the electrons."}, "notes": ["A Bader charge is not an oxidation state: in a salt it's usually smaller, and in an alloy it also counts how the atoms share the space.", "Our own script averages the atoms' charges, and gives any maximum of the density on a bond between two like atoms of a non-metal or metalloid to those atoms.", "Electrons between the atoms, as in an electride, count as an atom's unless the density has a maximum there.", "The values leave out spin–orbit coupling.", "The remaining notes are on the crystal's structure and ground state.", "r²SCAN puts the magnetic metals Cr, Fe and Co too low in energy beside many of their compounds, so one that has been made can seem unstable, most of all where that element is among its competing phases.", "r²SCAN can give a metal moments that are too large, or that the real one lacks, and can choose the wrong order."], "caution": "The crystal's structure or ground state is in some doubt; see the notes after the results.", "values": {"mean_charges_e": {"Fe": -0.41, "Hf": 1.31, "Sb": -0.48}, "mean_basin_volumes_Å3": {"Fe": 13.5, "Hf": 13.4, "Sb": 20.1}}, "structure": {"cell": {"a": 6.233}, "sites": [["Fe", "8c", 0.25, 0.25, 0.25], ["Hf", "4a", 0, 0, 0], ["Sb", "4b", 0.5, 0.5, 0.5]], "relaxed_in": "r²SCAN", "starting_structure": "a calculated one from the Alexandria database"}, "ground_state": {"method": "r²SCAN", "program": "our DFT code", "energy_above_hull_meV_per_atom": 219, "magnetic_order": "antiferromagnetic"}, "notes_on_the_results": {"notes": ["The remaining notes are on the crystal's structure and ground state.", "Another structure of this formula, one built by analogy with a form of Ni₂HfSb, in space group P6_3/mmc, lies 26 meV per atom below the crystal.", "In its magnetic order, a distortion strains the crystal by up to 2.2%, which is averaged out in the structure that is given."]}, "run_times": {"this_property": ["Our DFT code, r²SCAN single point with Bader charges (8 atoms, 720 k-points, spin-polarised): 3.5 min on 4 vCPUs (Intel Xeon)."]}}